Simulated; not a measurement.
{"formula": "Mn15Co4Ga", "space_group": "P4/mmm", "property": "relaxed structure and formation energy", "method": {"name": "r²SCAN", "program": "dft", "known_error": "On magnetic metals in our tests, it missed measured formation enthalpies by 0.08 eV per atom and volumes by 2% on average. Its competing phases and elements may have used one too. Put on one zero, their energies agreed within 0.13 meV per atom in nine of ten, but about one magnetic run in fifty ended in another state."}, "notes": ["A learned potential took the relaxation's first steps, and DFT finished it. No distortion of lower symmetry was looked for, except any that an order of spins or orbitals brings, so the crystal may be unstable against one.", "The hull is built from a list of measured and predicted phases of these elements, in the same method. Most of those were relaxed by a learned potential and then loosely by DFT, which in a few left the potential's cell as it was.", "In our tests the cohesive energies of 22 transition metals missed by 0.4 eV per atom on average, and a compound carries its elements' errors in proportion.", "The states at the Fermi level are averaged over about 0.1 eV.", "A label such as Mn1 counts that element's sites, in the structure's order.", "The formation energy is relative to antiferromagnetic δ-Mn (lower in r²SCAN than its usual form), ferromagnetic fcc Co (lower in r²SCAN than its usual form) and α-Ga.", "Our list of phases has no other structure of this formula, so none was compared.", "r²SCAN puts the magnetic metals Cr, Fe and Co too low in energy beside many of their compounds, so one that has been made can seem unstable, most of all where that element is among its competing phases. In our tests, the formation energies of CoSb, Co₂P, Zr₂Co, HfCo₂, FeGe, FeSi and Cr₃Si lay about 0.1 to 0.2 eV per atom above measured ones, but those of Pt's alloys with Cr or Fe (CrPt₃, FePt, FePt₃ and Fe₃Pt) lay about as far below.", "r²SCAN can give a metal moments that are too large, or that the real one lacks, and can choose the wrong order.", "r²SCAN's large moments on Mn made several metals' volumes over 5% too large in our tests."], "caution": "Some of these results are doubtful; see the notes after them.", "structure": {"cell": {"a": 4.122, "c": 15.614}, "sites": [["Mn", "1a", 0, 0, 0], ["Mn", "2e", 0, 0.5, 0.5], ["Mn", "2g", 0, 0, 0.2045], ["Mn", "2g", 0, 0, 0.4012], ["Mn", "4i", 0, 0.5, 0.1057], ["Mn", "4i", 0, 0.5, 0.3026], ["Co", "2h", 0.5, 0.5, 0.2029], ["Co", "2h", 0.5, 0.5, 0.4013], ["Ga", "1c", 0.5, 0.5, 0]], "relaxed_in": "r²SCAN", "before_relaxation": {"source": "a calculated one from the Alexandria database", "space_group": "P4/mmm", "cell": {"a": 3.589, "c": 17.71}, "sites": [["Mn", "1a", 0, 0, 0], ["Mn", "2e", 0, 0.5, 0.5], ["Mn", "2g", 0, 0, 0.2048], ["Mn", "2g", 0, 0, 0.4015], ["Mn", "4i", 0, 0.5, 0.1062], ["Mn", "4i", 0, 0.5, 0.3022], ["Co", "2h", 0.5, 0.5, 0.2022], ["Co", "2h", 0.5, 0.5, 0.4012], ["Ga", "1c", 0.5, 0.5, 0]]}}, "values": {"formation_energy_eV_per_atom": -0.089, "energy_above_hull_meV_per_atom": 82, "cohesive_energy_eV_per_atom": 3.6, "band_gap_eV": 0.0, "states_at_fermi_level_per_eV_per_atom": 0.76, "unenhanced_sommerfeld_coefficient_mJ_per_K2_per_mol_of_atoms": 1.79, "density_g_per_cm3": 7.07, "volume_Å3_per_atom": 13.27, "magnetic_order": "ferrimagnetic", "kind_of_order_is_decided_in_this_method": true, "net_moment_μB_per_formula_unit": 23.19, "dimensions_of_bonding": 3, "is_polar": false, "nearest_neighbours_Å": {"Mn–Co": 2.56, "Mn–Mn": 2.57, "Mn–Ga": 2.64}, "neighbours": {"Mn1": "8 Mn at 2.64 Å and 4 Ga at 2.91 Å", "Mn2": "4 Co at 2.57 Å and 8 Mn (4 at 2.57 and 4 at 2.91 Å)", "Mn3": "9 Mn (8 at 2.57 and 1 at 3.07 Å) and 4 Co at 2.92 Å", "Mn4": "10 Mn (8 at 2.57, 1 at 3.07 and 1 at 3.09 Å) and 4 Co at 2.91 Å", "Mn5": "2 Co at 2.56 Å, 9 Mn at 2.57 to 3.07 Å and 2 Ga at 2.64 Å", "Mn6": "10 Mn (4 at 2.57 and 6 at 2.91 to 3.08 Å) and 4 Co (2 at 2.57 and 2 at 2.58 Å)", "Co1 and Co2": "12 Mn (8 at 2.56 to 2.58 and 4 at 2.91 to 2.92 Å)", "Ga": "12 Mn (8 at 2.64 and 4 at 2.91 Å)"}, "shortest_distances_of_other_pairs_Å": {"Co–Co": 3.08, "Co–Ga": 3.17}, "lowest_mixture_of_other_formulas": [{"formula": "Mn2Co", "space_group": "I4/mmm", "share_of_atoms": 0.6, "formation_energy_eV_per_atom": -0.227, "structure_is_from": "our own calculations"}, {"formula": "Mn3Ga", "space_group": "I4/mmm", "share_of_atoms": 0.2, "formation_energy_eV_per_atom": -0.172, "structure_is_from": "the Materials Project"}, {"formula": "Mn", "share_of_atoms": 0.2}], "energy_above_that_mixture_meV_per_atom": 82}, "notes_on_the_results": {"notes": ["The crystal's relaxation moved far from the starting structure."]}, "run_times": {"relaxation_and_ground_state": ["The learned potential PET-OMat, first guess at the structure, which DFT may not use (20 atoms): 8 s on 4 vCPUs (Intel Xeon).", "r²SCAN single point, 28 runs (20 atoms, spin-polarised): from 25 s to 2.4 min (both of those: 196 k-points, light settings) on 4 vCPUs, summing to 31 min.", "r²SCAN single point, 19 runs (20 atoms, spin-polarised): from 10 s to 68 s (both of those: 196 k-points, light settings) on 16 vCPUs, summing to 9.3 min.", "r²SCAN single point (20 atoms, 840 k-points, spin-polarised): 8 s on one H100 GPU.", "r²SCAN relaxation, 4 runs (20 atoms, spin-polarised): from 4 s (243 k-points, 4 steps) to 13 s (243 k-points, 12 steps) on one H100 GPU, summing to 39 s.", "r²SCAN relaxation, 3 runs (20 atoms, spin-polarised): from 87 s to 7.5 min (both of those: 243 k-points, 7 steps) on 4 vCPUs, summing to 11 min.", "r²SCAN single point, with its SCF unconverged, 19 runs (20 atoms, spin-polarised, light settings): from 4.2 min to 37 min (both of those: 196 k-points) on 4 vCPUs, summing to 6.0 h.", "r²SCAN single point, with its SCF unconverged, 12 runs (20 atoms, 196 k-points, spin-polarised, light settings): 2.6 to 10 min each on 16 vCPUs, summing to 74 min.", "r²SCAN single point, 20 runs (20 atoms, spin-polarised, light settings): from 47 s to 11 min (both of those: 196 k-points) on 16 vCPUs, summing to 99 min.", "r²SCAN single point, 14 runs (20 atoms, spin-polarised, light settings): from 1.9 min (196 k-points) to 10 min (256 k-points) on 4 vCPUs, summing to 69 min.", "r²SCAN single point, 8 runs (20 atoms, spin-polarised, light settings): from 43 s to 2.6 min (both of those: 196 k-points) on one H100 GPU, summing to 13 min.", "r²SCAN single point, 19 runs (20 atoms, 196 k-points, spin-polarised, light settings): 2.1 to 8.8 min each on 32 vCPUs (AMD EPYC), summing to 84 min.", "r²SCAN single point with band energies (20 atoms, 768 k-points, bands at 102 k-points, spin-polarised): 2.1 min on 4 vCPUs (AMD EPYC 9R45).", "Together these used 125 vCPU-hours and 13 min of an H100."]}}